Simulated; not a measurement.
{"formula": "Sc2Te3", "space_group": "Fddd", "property": "point defect", "of": {"defect": "Al on Sc's site", "site": ["Sc", "16g", 0.125, 0.125, 0.0428]}, "method": {"name": "HSE06 supercell at one k-point, with the atoms relaxed from where r²SCAN+rVV10 left them after a search in PBEsol, and corrected for its size, with r²SCAN+rVV10's changes of energy in a larger supercell of 120 atoms", "program": "VASP 6.6.1, with our DFT code for the band gap and the permittivities, and pydefect 0.10.1 for the correction", "known_error": "This sort of defect wasn't checked systematically, but donors' levels deeper than 0.1 eV were 0.3 eV from measured ones on average, and anion vacancies' 0.5 eV; those tests had no larger supercell and no relaxation in the hybrid."}, "notes": ["An electron that might trap itself beside it wasn't sought. Only the nearest neighbours are listed, so longer bonds may be left out. An element's sites are numbered in the order in which the structure lists them.", "The remaining notes are on the crystal's structure and ground state.", "With spin–orbit coupling a gap in r²SCAN+rVV10 is usually too narrow, so it needn't be nearer the real one than the gap without."], "caution": "Some of these results are doubtful; see the notes after them.", "structure": {"origin_choice": 2, "cell": {"a": 8.255, "b": 11.661, "c": 24.681}, "sites": [["Sc", "16g", 0.125, 0.125, 0.0428], ["Sc", "16g", 0.125, 0.125, 0.3746], ["Te", "16e", 0.378, 0.125, 0.125], ["Te", "32h", 0.1247, 0.3749, 0.5419]], "relaxed_in": "r²SCAN+rVV10", "starting_structure": "a measured one from the Crystallography Open Database"}, "values": {"host_band_gap_eV": 0.61, "stable_charges": [0], "transition_levels": []}, "ground_state": {"method": "r²SCAN+rVV10", "program": "our DFT code", "energy_above_hull_meV_per_atom": 0, "magnetic_order": "none"}, "notes_on_the_results": {"notes": ["Charges from +2 to −2 were calculated, in a supercell of 60 atoms whose images lie 11.7 Å apart. There, at one mean-value k-point, away from Γ, VASP relaxed 54 defect structures with PBEsol, and then, with r²SCAN+rVV10, the best at each charge that the defect held. A relaxation stops, often at its first step in the second functional, once it is predicted to gain under 4 meV more in the first or 8 meV in the second, and that gain is counted. One that runs out of steps may have up to 50 meV left. The size correction (after Kumagai and Oba) uses a static permittivity of 22 to 23 by axis, from our DFT code's perturbation theory with r²SCAN. That functional gives this crystal a direct gap of only 0.26 eV, so the permittivity is a rough one, from a coarse k-mesh that avoids the points of high symmetry. Each of two sites of Sc had its own search through the charges. The numbers here are for the site Sc1, on which the defect costs least in r²SCAN+rVV10, to within 0.1 eV, in mid-gap.", "VASP then relaxed the perfect cell and one of the defect's structures in HSE06, on the same lattice but without dispersion forces. The perfect cell's atoms moved by up to 0.02 Å, which gained 0.02 eV, and the defect's structures were given the same moves beforehand. The valence-band top is the perfect cell's highest level, moved by r²SCAN's step from its k-point to the true top. The gap of 0.61 eV is HSE06's by our DFT code on r²SCAN's structure, plus the 0.01 eV by which relaxing widened it at the cell's k-point. Spin–orbit coupling is left out, and may narrow that gap by up to a few tenths of an eV.", "With r²SCAN+rVV10, VASP also relaxed the states that are stable or nearly so in a larger supercell, of 120 atoms whose images lie 16.0 Å apart, and corrected them likewise. That changed their energies by −0.01 eV at 0. HSE06 wasn't run in that cell, and its energies at those charges are given the same changes.", "The defect is neutral at every Fermi level, with no level found in the gap. No positive state was found to be stable in the gap. No negative state was found to be stable in the gap.", "Counting from the valence-band top, the study from r²SCAN+rVV10's energies, in HSE06's gap of 0.60 eV on r²SCAN's structure, has no level in the gap.", "At a charge of 0, it has 6 Te at 2.70 to 3.10 Å, where Sc had 6 Te at 2.90 to 2.94 Å.", "The defect's own relaxation in HSE06 gained 0.01 eV at 0.", "The levels on the other site are only for information, and are from r²SCAN+rVV10's energies in the first supercell, counted from HSE06's valence-band top. On Sc2 it costs 0.13 eV more in mid-gap, and has no level in the gap.", "Another form of this crystal is 1 meV per atom lower, so this one may be unstable to a distortion that this supercell can't hold.", "The remaining notes are on the crystal's structure and ground state.", "In r²SCAN+rVV10, a gap as narrow as this crystal's is often half the real one, or less."]}, "run_times": {"this_property": ["Our DFT code, r²SCAN single point (20 atoms, 25 k-points): 12 s on 4 vCPUs (AMD EPYC).", "Our DFT code, r²SCAN single point (20 atoms, 96 k-points): 12 s on 16 vCPUs (AMD EPYC).", "Our DFT code, r²SCAN single point with band energies, 2 runs (20 atoms, 48 k-points): 14 s (bands at 18 k-points) and 26 s (bands at 63 k-points) on 16 vCPUs (AMD EPYC).", "Our DFT code, HSE06 single point with band energies, 2 runs (20 atoms, 32 k-points): 2.6 min (bands at 4 k-points) and 3.7 min (bands at 1 k-point) on 32 vCPUs (AMD EPYC).", "Our DFT code, r²SCAN single point with band energies (20 atoms, 32 k-points, bands at 4 k-points): 3 s on one H100 GPU.", "Our DFT code, r²SCAN DFPT permittivity and Born charges with their ground state (20 atoms, 15 k-points): 76 s on one H100 GPU.", "Our DFT code, r²SCAN DFPT Γ-point phonons with their ground state (20 atoms, 15 k-points): 39 min on 16 vCPUs (AMD EPYC).", "pydefect, finite-size charge corrections, 48 runs: 2 to 3 s each on 4 vCPUs (AMD EPYC), summing to 1.7 min.", "Its runs, timed or not, include those on the perfect crystal, and the semilocal search for the defect's structures."]}}